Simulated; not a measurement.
{"material": "amorphous Al₄₆Hf₃₁Si₁₈Ti₅ oxide", "family": "amorphous high-κ oxides", "design": {"base": "Al", "second": "Ti", "second_percent": 5, "third": "Hf", "third_percent": 31, "fourth": "Si", "fourth_percent": 18, "nitrogen": 0}, "nominal_atomic_percent": {"Al": 16.61, "Hf": 11.19, "O": 63.9, "Si": 6.5, "Ti": 1.81}, "method": "One cell of this glass, which learned potentials quenched from the melt and DFT then relaxed. One cell's values scatter about the glass's. Springs kept the hot anions from pairing. So fast a quench leaves more disorder than a real glass has, and the composition may really crystallise or unmix. VASP then calculated the cells in r²SCAN+rVV10 at one k-point, without spin. A cell counts as relaxed if no force is over 0.15 eV/Å. A learned potential proposes how the ions follow a strain or a field, and directions in which it slides are pinned. That can leave one cell's modulus a fifth too high. The moduli are Voigt's averages, an upper bound. Neighbours are counted within 1.32 times the cation's usual distance to its three nearest anions, and their means are over the cations. The mean bond length averages each kind of bond's median. The formation energy is from the elements' crystals and molecules, whose runs had their own cutoff and k-meshes, with no correction. The electrons' responses are plain r²SCAN's. The spectrum is of independent electrons on a finer mesh, with the empty bands raised by HSE06's shift. Tauc's line is fitted where α is 30,000 to 200,000 per cm, and no gap is given where it ends well below the cells' lowest transitions. The index is at 633 nm, from ε∞ in a finite field, with that spectrum's dispersion.", "check_against_measurements": {"summary": "Against measurements on dense films and bulk glasses of oxides and oxynitrides, this method's mean error, and its root-mean-square error in a change, were: density 1% low and 5% (45 cases); Young's modulus 18% low and 21% (29 cases); index 1% high and 3% (34 cases); dielectric constant κ 3% low and 37% (76 cases); Tauc gap 13% low and 23% (31 cases, and 1 with no value). Over amorphous materials of all sorts, they were 1% high and 2% for 50 bond lengths, and 1% high and 13% for 53 coordination numbers. No formation energy or thermal conductivity was compared.", "properties": {"density": {"bar": "met", "least_change_taken_as_resolved": "12%"}, "Young's modulus": {"bar": "missed, with an error in a change of 21% (23% among films), against a bar of 11% and 64% for predicting no change", "least_change_taken_as_resolved": "26%"}, "refractive index": {"bar": "missed, with an error in a change of 4.1% among films, against a bar of 3.5% and 19% for predicting no change", "least_change_taken_as_resolved": "7%"}, "dielectric constant κ": {"bar": "missed, with an error in a change of 37% (45% among films), against a bar of 15% and 90% for predicting no change", "least_change_taken_as_resolved": "57%"}, "Tauc gap": {"bar": "missed, with an error in a change of 23%, against a bar of 9% and 39% for predicting no change", "least_change_taken_as_resolved": "26%"}, "mean bond length": {"bar": "missed, with an error in a change of 2.7% among films, against a bar of 2% and 22% for predicting no change", "least_change_taken_as_resolved": "4%"}, "mean coordination number": {"bar": "missed, with an error in a change of 13% (15% among films), against a bar of 10% and 69% for predicting no change", "least_change_taken_as_resolved": "17%"}}}, "atoms_in_the_cell": {"Al": 16, "Hf": 11, "O": 62, "Si": 6, "Ti": 2}, "density_g_per_cm3": 5.241, "youngs_modulus_gpa": 104.247, "mean_coordination": 5.029, "mean_bond_length_angstrom": 1.905, "formation_energy_ev_per_atom": -3.315, "static_dielectric_constant": 12.015, "refractive_index": 1.823, "tauc_gap_ev": 4.409, "bulk_modulus_gpa": 76.032, "shear_modulus_gpa": 40.994, "electronic_dielectric_constant": 3.248, "hse06_gap_between_levels_at_gamma_ev": 4.674, "failures": [], "structure_from_the_learned_potential": {"cubic_cell_side_angstrom": 10.539, "positions_angstrom": {"Al": [[5.518, 4.836, 9.176], [5.508, 4.884, 1.687], [7.381, 2.943, 4.949], [0.311, 4.886, 8.677], [2.407, 1.667, 0.707], [0.105, 7.476, 7.035], [8.544, 0.957, 6.96], [2.443, 0.823, 3.453], [7.712, 3.14, 0.021], [8.327, 0.237, 3.877], [6.301, 8.031, 9.582], [4.72, 2.3, 3.269], [7.626, 8.62, 5.54], [6.601, 6.588, 7.017], [3.81, 8.744, 4.094], [8.436, 9.139, 8.338]], "Hf": [[3.661, 7.108, 10.416], [0.979, 4.951, 1.457], [6.553, 8.269, 2.195], [3.058, 5.11, 7.353], [10.12, 8.102, 3.947], [10.037, 2.107, 2.068], [9.646, 7.601, 0.05], [5.605, 0.56, 9.113], [2.879, 2.229, 8.42], [8.203, 5.357, 2.769], [5.243, 5.604, 4.596]], "O": [[7.774, 10.502, 5.6], [6.193, 1.524, 2.778], [10.092, 1.509, 6.223], [1.352, 1.31, 9.63], [3.653, 6.991, 3.769], [1.625, 0.024, 5.372], [8.036, 8.901, 3.667], [5.357, 9.05, 3.466], [6.278, 9.96, 1.062], [1.285, 7.441, 4.908], [9.246, 2.472, 0.356], [3.605, 9.018, 5.821], [9.441, 8.212, 5.883], [4.734, 5.136, 0.181], [4.302, 3.844, 8.438], [1.792, 3.93, 8.646], [5.171, 9.25, 9.041], [7.104, 4.215, 1.269], [7.822, 2.7, 6.705], [6.121, 6.236, 2.715], [0.998, 1.874, 3.855], [9.657, 7.71, 8.507], [4.69, 4.085, 3.032], [3.857, 1.541, 10.047], [5.588, 2.733, 5.152], [8.576, 2.064, 3.982], [10.471, 5.722, 10.283], [8.432, 0.557, 2.025], [7.404, 0.331, 8.253], [0.876, 5.911, 7.339], [7.891, 5.379, 6.978], [9.362, 6.367, 3.929], [7.923, 8.619, 9.967], [2.541, 9.577, 3.126], [7.241, 8.306, 7.315], [7.061, 3.84, 9.029], [10.072, 10.346, 4.044], [2.877, 8.935, 0.36], [6.177, 6.451, 8.799], [0.361, 9.271, 10.295], [9.75, 4.132, 2.33], [1.452, 5.367, 3.299], [8.297, 6.992, 1.459], [5.146, 5.522, 6.611], [5.51, 7.597, 0.565], [3.411, 1.669, 2.207], [2.371, 6.22, 0.946], [1.16, 0.584, 1.598], [4.811, 1.304, 7.361], [2.48, 0.245, 7.75], [3.082, 2.874, 6.432], [9.542, 3.818, 8.364], [1.363, 3.071, 1.154], [1.31, 8.77, 7.39], [6.668, 1.7, 0.134], [3.85, 1.229, 4.573], [9.717, 10.397, 8.047], [6.495, 7.174, 5.264], [7.143, 4.555, 4.322], [3.037, 5.3, 5.337], [0.242, 8.029, 1.929], [3.331, 6.61, 8.568]], "Si": [[8.121, 4.002, 7.703], [0.311, 0.919, 4.99], [2.365, 9.684, 6.54], [4.363, 2.004, 5.949], [6.88, 0.819, 1.509], [2.254, 6.269, 4.314]], "Ti": [[0.817, 10.28, 8.825], [1.546, 9.301, 1.434]]}}, "structure_relaxed_by_dft": {"cubic_cell_side_angstrom": 10.498, "positions_angstrom": {"Al": [[5.472, 4.792, 9.158], [5.497, 4.922, 1.675], [7.341, 2.922, 4.907], [0.284, 4.828, 8.633], [2.405, 1.638, 0.726], [0.097, 7.438, 7.003], [8.477, 0.95, 6.959], [2.427, 0.812, 3.466], [7.708, 3.168, 0.009], [8.255, 0.21, 3.853], [6.302, 7.971, 9.454], [4.684, 2.321, 3.287], [7.575, 8.581, 5.55], [6.576, 6.516, 6.992], [3.878, 8.748, 4.057], [8.42, 9.117, 8.351]], "Hf": [[3.662, 7.14, 10.303], [0.991, 4.931, 1.418], [6.582, 8.274, 2.075], [3.03, 5.054, 7.305], [10.062, 8.076, 3.931], [9.993, 2.085, 2.105], [9.64, 7.554, 0.059], [5.562, 0.478, 9.19], [2.884, 2.203, 8.407], [8.194, 5.344, 2.783], [5.215, 5.594, 4.575]], "O": [[7.71, 10.462, 5.586], [6.149, 1.55, 2.76], [10.018, 1.506, 6.21], [1.359, 1.284, 9.614], [3.664, 7.004, 3.734], [1.597, 10.497, 5.343], [8.011, 8.833, 3.678], [5.407, 9.062, 3.381], [6.127, 10.009, 0.903], [1.279, 7.436, 4.9], [9.203, 2.44, 0.396], [3.629, 8.992, 5.786], [9.39, 8.201, 5.886], [4.669, 5.146, 0.19], [4.26, 3.803, 8.443], [1.768, 3.89, 8.608], [5.084, 9.132, 8.978], [7.093, 4.262, 1.24], [7.76, 2.68, 6.66], [6.121, 6.269, 2.714], [0.997, 1.886, 3.863], [9.632, 7.69, 8.493], [4.683, 4.106, 3.02], [3.848, 1.489, 10.046], [5.558, 2.706, 5.117], [8.539, 2.055, 3.92], [10.379, 5.652, 10.226], [8.324, 0.473, 2.001], [7.364, 0.298, 8.268], [0.843, 5.86, 7.3], [7.917, 5.366, 6.947], [9.349, 6.317, 3.975], [7.893, 8.575, 9.983], [2.572, 9.539, 3.114], [7.21, 8.244, 7.361], [7.025, 3.834, 8.98], [10.011, 10.329, 4.005], [2.916, 8.982, 0.338], [6.147, 6.376, 8.754], [0.393, 9.21, 10.264], [9.743, 4.127, 2.322], [1.496, 5.385, 3.238], [8.304, 6.982, 1.495], [5.155, 5.408, 6.585], [5.529, 7.55, 0.521], [3.39, 1.677, 2.231], [2.272, 6.322, 0.834], [1.15, 0.568, 1.626], [4.807, 1.297, 7.383], [2.471, 0.243, 7.705], [3.074, 2.862, 6.412], [9.49, 3.726, 8.344], [1.39, 3.06, 1.14], [1.316, 8.714, 7.366], [6.628, 1.774, 0.125], [3.832, 1.196, 4.586], [9.687, 10.368, 8.032], [6.439, 7.163, 5.282], [7.11, 4.537, 4.307], [3.044, 5.311, 5.298], [0.247, 8.003, 1.942], [3.325, 6.585, 8.475]], "Si": [[8.081, 3.971, 7.662], [0.291, 0.92, 4.983], [2.365, 9.625, 6.504], [4.361, 1.969, 5.96], [6.801, 0.852, 1.471], [2.26, 6.289, 4.28]], "Ti": [[0.83, 10.228, 8.8], [1.578, 9.25, 1.437]]}}, "run_times": ["melt and quench on the learned potential PET-MAD-S 1.6 (with VASP's single points, to correct its pressure), 6 runs (97 to 102 atoms): 3,020 to 7,319 s each on 4 vCPUs (AMD EPYC, Intel Xeon).", "r²SCAN+rVV10 relaxation in VASP, 6 runs (97 to 102 atoms): 266 to 1,502 s each on 16 vCPUs (AMD EPYC, Intel Xeon).", "r²SCAN response to a field in VASP, 4 runs (97 to 102 atoms): 1,308 to 2,077 s each on 16 vCPUs (AMD EPYC).", "r²SCAN+rVV10 force constants in VASP, 4 runs (97 to 102 atoms): 507 to 1,173 s each on 16 vCPUs (AMD EPYC, Intel Xeon).", "r²SCAN+rVV10 elastic constants in VASP, 6 runs (97 to 102 atoms): 657 to 1,997 s each on 16 vCPUs (AMD EPYC, Intel Xeon).", "HSE06 levels in VASP, 4 runs (97 to 102 atoms): 182 to 725 s each on 16 vCPUs (AMD EPYC).", "r²SCAN optical spectrum in VASP, 4 runs (97 to 102 atoms): 647 to 880 s each on 16 vCPUs (AMD EPYC)."]}